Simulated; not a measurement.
{"formula": "Co4NiAl5", "space_group": "P4/mmm", "property": "magnetocrystalline anisotropy and orbital moments", "method": {"name": "r²SCAN with spin–orbit coupling, in the projected form, by second variation, summed by tetrahedra", "program": "dft", "known_error": "On 20 ferromagnetic metals in our tests, given their measured structures and orders, it had the measured easy direction for 16 and the anisotropy constant within a factor of two for 10, but another order can reverse its sign. r²SCAN has no unique form for spins that can tilt. On 60 random magnets with small cells, in the DFT code but with smearing, older PAW data and coarser k-meshes, the spin–orbit part in its multicollinear form, which we trust less, differed from the projected form's by a median of 21%, and had the other sign for 6. In the projected form, second variation came within 10% of self-consistent runs for 56 of the 58 of those that had both."}, "notes": ["The anisotropy is for 0 K, and includes the dipolar energy. We haven't tested the orbital moments against measurements.", "The remaining notes are on the crystal's structure and ground state.", "r²SCAN puts the magnetic metals Cr, Fe and Co too low in energy beside many of their compounds, so one that has been made can seem unstable, most of all where that element is among its competing phases.", "r²SCAN can give a metal moments that are too large, or that the real one lacks, and can choose the wrong order."], "caution": "The crystal's structure or ground state is in some doubt; see the notes after the results.", "structure": {"cell": {"a": 2.841, "c": 14.212}, "sites": [["Co", "2g", 0, 0, 0.1998], ["Co", "2g", 0, 0, 0.4002], ["Ni", "1a", 0, 0, 0], ["Al", "1d", 0.5, 0.5, 0.5], ["Al", "2h", 0.5, 0.5, 0.1021], ["Al", "2h", 0.5, 0.5, 0.3009]], "relaxed_in": "r²SCAN", "starting_structure": "a calculated one from the Alexandria database"}, "values": {"anisotropy_constant_MJ_per_m3": 0.035, "anisotropy_energy_meV_per_magnetic_atom": 0.0063, "easy_axis": "a", "hard_axis": "b", "direction_is_clear_of_the_k_point_error": true, "orbital_moments_μB": {"spins along a": {"Co1": 0.026, "Co2": 0.019, "Ni": 0.008}, "spins along c": {"Co1": 0.026, "Co2": 0.02, "Ni": 0.001}}}, "ground_state": {"method": "r²SCAN", "program": "dft", "energy_above_hull_meV_per_atom": 4, "magnetic_order": "antiferromagnetic"}, "notes_on_the_results": {"notes": ["In the calculated order, spins are opposed in 2/5 of the Co2–Co2 pairs at 2.84 Å and in half of the Co1–Co1 pairs at 2.84 Å. An element's sites are numbered as they come in the structure. The real crystal's pattern can be another.", "Spin–orbit coupling is added to the collinear state by second variation. In r²SCAN the spin moments within atomic spheres are Co1 ±0.74, Co2 ±0.58, Ni ±0.13 μB.", "The easiest direction is a. Spins along c cost 0.0063 meV per magnetic atom more, and along b, the hardest, 0.0202. The barrier between the first two is K = 0.0353 MJ/m³, to within about 0.0098 from the k-points and how they are summed. The order has less symmetry than the crystal, and this is for the domain whose spins are reversed by the shortest step along b and kept by that along a.", "In meV per magnetic atom, the energy along c less that along a is made of +0.0057 from spin–orbit coupling in second variation with smearing, +0.0003 from removing the smearing and +0.0003 from the dipolar fields between the atoms (without a sample's shape). Half the change in each element's spin–orbit energy is Co +0.0065, Ni −0.0008, Al +0.0000. That splits what two elements cause together equally between them, and would add up to the first part if second order were exact.", "Orbital moments are means over a site's atoms, projected on orthogonalised (Löwdin) atomic orbitals, in second variation, and positive where parallel to the atom's spin.", "The dipolar part is summed over the spin density of the run without spin–orbit coupling. It leaves out each atom's field on itself, taking an atom to be all the points that lie nearest to it. With touching spheres as the atoms, it would be +0.0002 meV per magnetic atom, in place of +0.0003.", "In its projected form, r²SCAN sees the spin density only along the direction that is being tested, so a tilt of the spins away from that direction has no exchange field.", "The finest k-mesh has 1,600 points. The directions' energies are summed on it by tetrahedra, which have no smearing but converge more slowly with the k-mesh. The density, the spin and orbital moments and the elements' shares have a Gaussian smearing of 0.1 eV. The PAW data and the cutoff, of 561 eV, are the defaults of the DFT code.", "The remaining notes are on the crystal's structure and ground state.", "In its magnetic order, a distortion strains the crystal by up to 1.1%, which is averaged out in the structure that is given."]}, "run_times": {"this_property": ["r²SCAN single point (20 atoms, 200 k-points, spin-polarised): 28 s on 8 vCPUs (Intel Xeon).", "NumPy and SciPy, dipolar sum over the spin density: 9 s on 8 vCPUs (Intel Xeon).", "r²SCAN single point with force-theorem magnetic anisotropy, continued from the converged state (20 atoms, 200 k-points, 1,600-point k-mesh for the non-self-consistent bands, spin-polarised): 7.7 min on 8 vCPUs (Intel Xeon).", "Together these used 67 vCPU-minutes."]}}